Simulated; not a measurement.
{"formula": "BiGaTe", "space_group": "Pm", "property": "band gap", "method": {"name": "HSE06, without phonons or spin–orbit coupling, but for the values that name the coupling", "program": "dft", "known_error": "In our tests on 56 compounds of Tl, Pb or Bi, HSE06 without spin–orbit coupling missed the measured gap by 0.5 eV on average, and was usually too wide."}, "notes": ["HSE06's band edges were sought on its k-mesh, at points where the ground state's bands lie at or near their edges, and where its own levels pointed to a narrower gap. So a place that symmetry doesn't fix is usually taken from those bands, and is only rough.", "The change that spin–orbit coupling makes to the gap is from HSE06 made self-consistent with it.", "The gap with the coupling is the one to compare with measurement.", "In our tests on 16 gaps under 4 eV, HSE06 with the coupling was 0.2 eV narrower than measured on average, and it can be 1 eV narrower in an ionic crystal.", "Coordinates of k are in the reciprocal axes of the conventional cell.", "The remaining notes are on the crystal's structure and ground state.", "The ground state's two gaps alone don't show whether spin–orbit coupling has inverted the bands."], "values": {"band_gap_eV": 1.29, "gap_type": "indirect", "valence_top_at": "zone-boundary point k = (0.5, 0, 0)", "conduction_bottom_at": "zone-boundary point k = (0.5, 0.5, −0.5)", "least_direct_gap_eV": 1.4, "least_direct_gap_at": "near k = (0.49, 0, −0.09)", "band_gap_with_spin_orbit_eV": 0.6, "least_direct_gap_with_spin_orbit_eV": 0.77}, "structure": {"cell": {"a": 6.856, "b": 4.163, "c": 7.632, "beta": 106.73}, "sites": [["Bi", "1a", 0, 0, 0], ["Bi", "1b", 0.3189, 0.5, 0.0157], ["Ga", "1a", 0.0438, 0, 0.3646], ["Ga", "1b", 0.5022, 0.5, 0.3856], ["Te", "1a", 0.4261, 0, 0.5795], ["Te", "1b", 0.9066, 0.5, 0.5156]], "relaxed_in": "r²SCAN+rVV10", "starting_structure": "a calculated one from the Alexandria database"}, "ground_state": {"method": "r²SCAN+rVV10", "program": "dft", "energy_above_hull_meV_per_atom": 50, "band_gap_eV": 0.99, "band_gap_with_spin_orbit_eV": 0.44, "magnetic_order": "none"}, "run_times": {"this_property": ["HSE06 single point with band energies, 2 runs (6 atoms, bands at 6 k-points): 26 s (45 k-points) and 35 s (80 k-points) on 16 vCPUs (AMD EPYC).", "HSE06+SOC single point with band energies (6 atoms, 45 k-points, bands at 5 k-points): 2.5 min on 16 vCPUs (AMD EPYC).", "Together these used 57 vCPU-minutes."]}}